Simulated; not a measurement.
{"formula": "Sc2Cu3Ga5", "space_group": "Cmc2_1", "property": "plasma frequency and Fermi velocity", "method": {"name": "r²SCAN", "program": "The DFT code and BoltzTraP2 26.3.1", "known_error": "In our tests on 28 metals, its plasma frequencies missed the measured ones by 13% in the median and were mostly too high, most of all in the magnets Fe and FeSn, at 1.7 and 2.6 times the measured."}, "notes": ["BoltzTraP2 interpolated the bands from 2108 irreducible k-points. The sums over the Fermi surface are at 300 K, without spin–orbit coupling. The plasma frequency is Drude's, unscreened. All electrons are taken to have one mean free path λ, which isn't calculated. Correlations that make electrons heavier are left out."], "values": {"plasma_frequency_eV": 3.72, "rms_fermi_velocity_1e5_m_per_s": 4.78, "resistivity_times_mean_free_path_1e-16_ohm_m2": 18.3, "lowest_plasma_frequency_eV": 2.23, "highest_plasma_frequency_eV": 4.75, "resistivity_times_mean_free_path_along_best_axis_1e-16_ohm_m2": 11.9, "resistivity_times_mean_free_path_along_worst_axis_1e-16_ohm_m2": 50.1}, "structure": {"cell": {"a": 4.077, "b": 23.52, "c": 6.51}, "sites": [["Sc", "4a", 0, 0.0173, 0], ["Sc", "4a", 0, 0.3259, 0.022], ["Cu", "4a", 0, 0.1069, 0.732], ["Cu", "4a", 0, 0.276, 0.5313], ["Cu", "4a", 0, 0.4503, 0.7854], ["Ga", "4a", 0, 0.1015, 0.3414], ["Ga", "4a", 0, 0.2068, 0.8239], ["Ga", "4a", 0, 0.2097, 0.2348], ["Ga", "4a", 0, 0.3809, 0.4951], ["Ga", "4a", 0, 0.4499, 0.1773]], "relaxed_in": "r²SCAN", "starting_structure": "a calculated one from the Alexandria database"}, "ground_state": {"method": "r²SCAN", "program": "dft", "energy_above_hull_meV_per_atom": 23, "magnetic_order": "none"}, "notes_on_the_results": {"notes": ["The plasma frequency is 4.75 eV along a, 3.75 along c and 2.23 along b, with a root mean square of 3.72. On their own k-mesh, these sums have 0.36 states per eV and atom at the Fermi level.", "The resistivity times λ is 11.9 × 10⁻¹⁶ Ω m² along a, 16.7 along c and 50.1 along b, with a harmonic mean of 18.3."]}, "run_times": {"this_property": ["r²SCAN single point with band energies, 12 runs (20 atoms, 144 k-points): from 15 s (bands at 62 k-points) to 4.1 min (bands at 703 k-points) on 16 vCPUs, summing to 22 min.", "BoltzTraP2, band interpolation and Boltzmann transport, 5 runs (20 atoms, 11 bands): from 4 s (312 irreducible k-points) to 26 s (2,108 irreducible k-points) on 4 vCPUs (Intel Xeon), summing to 48 s.", "Together these used 6.0 vCPU-hours."]}}